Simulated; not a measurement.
{"formula": "BaCa3Ir", "space_group": "Pm-3m", "property": "relaxed structure and formation energy", "method": {"name": "r²SCAN", "program": "our DFT code", "known_error": "On alloys and other crystals with few anions or none in our tests, it missed measured formation enthalpies by 0.05 eV per atom and volumes by 1.5% on average. Its competing phases and elements may have used any of our builds. Put on one zero, their energies agreed within 0.13 meV per atom in nine of ten, but about one magnetic run in fifty ended in another state."}, "notes": ["A learned potential took the relaxation's first steps, and DFT finished it. No distortion of lower symmetry was looked for, except any that an order of spins or orbitals brings, so the crystal may be unstable against one.", "The values with spin–orbit coupling rest on a further run, with no atom moved and the spins started along c. All the others leave it out. In our tests on six compounds, our DFT code and VASP differed by 0.01 eV per atom on average in the coupling's effect on the formation energy.", "The hull is built from a list of measured and predicted phases of these elements, in the same method. Most of those were relaxed by a learned potential and then loosely by DFT, which in a few left the potential's cell as it was.", "In our tests the cohesive energies of 22 transition metals missed by 0.4 eV per atom on average, and a compound carries its elements' errors in proportion.", "The states at the Fermi level are averaged over about 0.1 eV.", "The formation energy is relative to bcc Ba, fcc Ca and fcc Ir.", "Our list of phases has no other structure of this formula, so none was compared.", "r²SCAN can give a metal moments that are too large, or that the real one lacks, and can choose the wrong order."], "caution": "Some of these results are doubtful; see the notes after them.", "structure": {"cell": {"a": 5.688}, "sites": [["Ba", "1a", 0, 0, 0], ["Ca", "3c", 0, 0.5, 0.5], ["Ir", "1b", 0.5, 0.5, 0.5]], "relaxed_in": "r²SCAN", "before_relaxation": {"source": "a calculated one from the Alexandria database", "space_group": "Pm-3m", "cell": {"a": 5.695}, "sites": [["Ba", "1a", 0, 0, 0], ["Ca", "3c", 0, 0.5, 0.5], ["Ir", "1b", 0.5, 0.5, 0.5]]}}, "values": {"formation_energy_eV_per_atom": -0.204, "energy_above_hull_meV_per_atom": 63, "cohesive_energy_eV_per_atom": 3.29, "band_gap_eV": 0.0, "states_at_fermi_level_per_eV_per_atom": 0.47, "unenhanced_sommerfeld_coefficient_mJ_per_K2_per_mol_of_atoms": 1.12, "density_g_per_cm3": 4.06, "volume_Å3_per_atom": 36.8, "magnetic_order": "antiferromagnetic", "kind_of_order_is_decided_in_this_method": true, "net_moment_μB_per_formula_unit": 0.0, "formation_energy_with_spin_orbit_eV_per_atom": -0.184, "band_gap_with_spin_orbit_eV": 0.0, "states_at_fermi_level_with_spin_orbit_per_eV_per_atom": 0.49, "dimensions_of_bonding": 3, "is_polar": false, "nearest_neighbours_Å": {"Ca–Ir": 2.84, "Ba–Ca": 4.02}, "neighbours": {"Ba": "12 Ca at 4.02 Å [cuboctahedron]", "Ca": "2 Ir at 2.84 Å (180° apart), 4 Ba at 4.02 Å and 8 Ca at 4.02 Å", "Ir": "6 Ca at 2.84 Å [octahedron]"}, "lowest_mixture_of_other_formulas": [{"formula": "Ca4Ir", "space_group": "I4_1/amd", "share_of_atoms": 0.5, "formation_energy_eV_per_atom": -0.276, "structure_is_by_analogy": true}, {"formula": "Ca3Ir", "space_group": "Pnma", "share_of_atoms": 0.267, "formation_energy_eV_per_atom": -0.327, "structure_is_from": "Alexandria"}, {"formula": "Ba6Ir", "space_group": "Pnma", "share_of_atoms": 0.233, "formation_energy_eV_per_atom": -0.181, "structure_is_from": "Alexandria"}], "energy_above_that_mixture_meV_per_atom": 63}, "notes_on_the_results": {"notes": ["In its magnetic order, a distortion shifts atoms by up to 0.02 Å, which is averaged out in the structure that is given."]}, "run_times": {"relaxation_and_ground_state": ["The learned potential PET-MAD, first guess at the structure, which DFT may not use (5 atoms): 13 s on 4 vCPUs (AMD EPYC).", "Our DFT code, r²SCAN single point, 6 runs: from 6 s (5 atoms, 256 k-points, light settings) to 33 s (10 atoms, 128 k-points, spin-polarised, light settings) on 4 vCPUs (AMD EPYC), summing to 2.0 min.", "Our DFT code, r²SCAN single point, 2 runs (20 atoms, 64 k-points, spin-polarised, light settings): 17 to 28 s each on 16 vCPUs (AMD EPYC).", "Our DFT code, r²SCAN relaxation (5 atoms, 256 k-points, spin-polarised, 4 steps): 20 s on 4 vCPUs (AMD EPYC).", "Our DFT code, r²SCAN relaxation, 4 runs (spin-polarised): from 10 s (5 atoms, 500 k-points, 3 steps) to 1.8 min (20 atoms, 256 k-points, 4 steps) on 16 vCPUs (AMD EPYC), summing to 2.6 min.", "Our DFT code, r²SCAN single point with band energies (20 atoms, 256 k-points, bands at 40 k-points, spin-polarised): 2.1 min on 16 vCPUs (AMD EPYC).", "Our DFT code, r²SCAN single point with density of states (20 atoms, 36 k-points, 288-point k-mesh for the density of states, spin-polarised): 56 s on 16 vCPUs (AMD EPYC).", "Our DFT code, r²SCAN+SOC single point with density of states (20 atoms, 36 k-points, 288-point k-mesh for the density of states): 2.1 min on 16 vCPUs (AMD EPYC).", "Together these used 2.4 vCPU-hours."]}}